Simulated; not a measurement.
{"formula": "VRh8Ga2", "space_group": "C2/m", "property": "orbital make-up of the electronic states", "method": {"name": "r²SCAN, with Löwdin's projections of the states", "program": "our DFT code", "known_error": "In our tests on 61 crystals, our DFT code and VASP agreed within 0.05 eV on a centre and 1 point on a share nine times in ten, but another choice of orbitals often changes a share by 10 to 60% of itself, and typically moves a centre by 0.1 eV, or by 0.3 for an early metal's d and 0.7 for a metal's p."}, "notes": ["Our DFT code projects the states on free atoms' orbitals, made orthogonal by Löwdin's method, and our own script averages over energy, so counts and shares are approximate.", "A shell's centre is the mean energy of the middle 80% of its filled states, over all its element's atoms, and its marks are the means around their 10% and 90% points. Its count includes its share of the bonds, so a formally empty shell has one too.", "Energies are from the Fermi level, and states are counted down to −12 eV, or −17 for V 3d, Ga 4s and Ga 4p. A shell may have gaps between its marks, so its centre is a mean and needn't be a level. Weight in a distant band can pull a mark far out, and the centre too.", "Densities of states are of both spins, and are converged to about 5%, except beside narrow peaks and in dips. Those at the Fermi level are averaged over about 0.1 eV, so beside a steep edge they take in its tail.", "The rest of the states lies in shells that aren't named, such as most elements' outer s, or in no orbital, as between the atoms. Most metals' empty p shells aren't projected on, so their neighbours' counts and shares take in part of that weight."], "values": {"filled_shells": {"V 3d": {"electrons_per_atom": 3.7, "centre_eV": -2.4, "lower_mark_eV": -5.0, "upper_mark_eV": -0.5}, "Rh 4d": {"electrons_per_atom": 8.2, "centre_eV": -2.93, "lower_mark_eV": -5.2, "upper_mark_eV": -0.7}, "Ga 4s": {"electrons_per_atom": 1.1, "centre_eV": -7.4, "lower_mark_eV": -9.5, "upper_mark_eV": -2.4}, "Ga 4p": {"electrons_per_atom": 2.2, "centre_eV": -4.03, "lower_mark_eV": -7.0, "upper_mark_eV": -1.0}}, "states_at_the_fermi_level_per_eV_per_atom": 0.79, "mean_states_per_eV_per_atom_in_ranges_from_the_fermi_level": {"−1.5 to 0 eV": 1.13, "−0.3 to 0 eV": 0.84, "0 to 0.3 eV": 0.71, "0 to 1.5 eV": 0.86}, "shares_at_the_fermi_level_percent": {"Rh 4d": 81, "V 3d": 8, "Ga 4p": 4, "Ga 4s": 1, "the rest": 6}, "states_at_the_fermi_level_per_eV_per_atom_of_its_element": {"V 3d": 0.72, "Rh 4d": 0.88, "Ga 4s": 0.038, "Ga 4p": 0.16}}, "structure": {"cell": {"a": 13.485, "b": 3.858, "c": 6.047, "beta": 106.65}, "sites": [["V", "2a", 0, 0, 0], ["Rh", "4i", 0.0972, 0, 0.4524], ["Rh", "4i", 0.1781, 0, 0.9156], ["Rh", "4i", 0.3667, 0, 0.8239], ["Rh", "4i", 0.4584, 0, 0.2726], ["Ga", "4i", 0.2755, 0, 0.3483]], "relaxed_in": "r²SCAN", "starting_structure": "a calculated one from the Alexandria database"}, "ground_state": {"method": "r²SCAN", "program": "our DFT code", "energy_above_hull_meV_per_atom": 70, "magnetic_order": "none"}, "notes_on_the_results": {"notes": ["Within 1.5 eV of the Fermi level the density of states, per eV and atom and averaged over about 0.1 eV, is highest (1.41) at −1.00 eV. Within 1.5 eV of the Fermi level it is lowest (0.66) at the upper end of that range."]}, "run_times": {"this_property": ["Our DFT code, r²SCAN single point with density of states (11 atoms, 600 k-points, 3,888-point k-mesh for the density of states): 60 s on 16 vCPUs (AMD EPYC)."]}}